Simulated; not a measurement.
{"formula": "Cu3V2O8", "space_group": "P2_1/c", "property": "altermagnetism and spin splitting", "method": {"name": "r²SCAN", "program": "dft", "known_error": "Its classing of a given order agreed with a second analysis for all 137 antiferromagnets in our tests, and r²SCAN overstated the largest splitting by 40% in the one metal that we set against photoemission (Yang et al., arXiv:2405.12575)."}, "notes": ["A mean splitting is over a k-mesh with points where symmetry allows no splitting, which in our tests made it typically 5% too low, and can hide most of a small one.", "The search can miss an order that alternates from cell to cell, which would be no altermagnet. In our tests on 166 altermagnets that such a search had put below all other sorts of order, a missed one cut that lead by over 25% in a quarter of them, and lay below the altermagnet in two.", "The remaining notes are on the crystal's structure and ground state.", "r²SCAN can choose the wrong magnetic order, or give one to a crystal that really has none."], "caution": "The crystal's structure or ground state is in some doubt; see the notes after the results.", "structure": {"cell": {"a": 6.225, "b": 7.925, "c": 6.446, "beta": 110.2}, "sites": [["Cu", "2a", 0, 0, 0], ["Cu", "4e", 0.263, 0.2434, 0.3946], ["V", "4e", 0.2543, 0.6168, 0.1466], ["O", "4e", 0.0242, 0.7374, 0.5475], ["O", "4e", 0.2313, 0.0104, 0.8595], ["O", "4e", 0.2481, 0.0046, 0.4323], ["O", "4e", 0.4939, 0.224, 0.2636]], "relaxed_in": "r²SCAN", "starting_structure": "a measured one from the Crystallography Open Database"}, "values": {"is_altermagnet": true, "largest_spin_moment_within_a_sphere_μB": 0.65, "wave_type": "d", "mean_splitting_in_the_top_1_eV_of_filled_states_eV": 0.023, "mean_splitting_in_the_bottom_1_eV_of_empty_states_eV": 0.019, "largest_splitting_in_those_filled_states_eV": 0.158, "is_clearly_below_other_sorts_of_order": false, "best_other_order_less_best_altermagnet_meV_per_magnetic_atom": 0.1}, "ground_state": {"method": "r²SCAN", "program": "dft", "energy_above_hull_meV_per_atom": 1, "magnetic_order": "antiferromagnetic"}, "notes_on_the_results": {"notes": ["In the calculated order, spins are parallel out to 2.84 Å, and opposed in all of the Cu1–Cu2 pairs at 3.16 Å and in all of the Cu2–Cu2 pairs at 3.22 Å. An element's sites are numbered as they come in the structure. The real crystal's pattern can be another.", "It is an altermagnet, of d-wave type. No translation or inversion takes one spin's atoms to the other's, but a twofold screw rotation does. So the two spins' bands are split, with a sign that changes across two surfaces through Γ. Of the orders that were searched, the best that isn't an altermagnet lies within 0.5 meV per Cu of it, which is too close to rank. That compares the best order of each sort on the structure and k-points of the search's rougher runs, and so leaves out what each gains by relaxing.", "The splittings leave out spin–orbit coupling, and are between each band and the same band of the other spin at its k-point. The largest splitting found in the top 1 eV of the filled states is 0.16 eV, between −0.25 and −0.09 eV from the valence top, at a point near k = (0.25, 0.17, −0.3). Bands are paired in order of energy, which understates a splitting where they cross. Here k is in the reciprocal axes of the conventional cell.", "The remaining notes are on the crystal's structure and ground state.", "Without a U, the gap in r²SCAN of a compound with moments on an open d shell can be several times too narrow."]}}